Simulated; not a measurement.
{"formula": "SmTe", "space_group": "Fm-3m", "property": "sound speeds, the Debye temperature, and rough estimates of the thermal conductivity", "method": {"name": "Christoffel's equation for sound, starting from the crystal as relaxed in r²SCAN+U (U = 5 eV on Sm)", "program": "dft", "run_in": "r²SCAN+U", "by_quantity": ["Debye temperature, longitudinal speed of sound, transverse speed of sound: r²SCAN+U, from the elastic constants"], "in_general": "The elastic constants, from strained cells in the ground state's own method, give the speeds and the Debye temperature. Cahill's model gives the conductivity of a glass, and Slack's formula a rough one for the crystal, with no scattering calculated and the anharmonicity guessed from Poisson's ratio. In our test on 51 measured crystals, with r²SCAN's elastic constants, Slack's was typically off by a factor of 2.6, either way. The ground state's own program gives the stresses. Our own scripts fit the elastic constants to them, and apply the published formulas.", "caveats": ["Its ground states have the 4f electrons of Sm in the valence, without multiplets, so a moment is a spin moment alone. The real Sm²⁺ ion has no moment in its ground state, since its orbital moment cancels its spin. So the magnetic order here isn't real, though in our tests with r²SCAN+U it moved the gap by 0.5 eV."]}, "structure": {"cell": {"a": 6.65}, "sites": [["Sm", "4a", 0, 0, 0], ["Te", "4b", 0.5, 0.5, 0.5]], "relaxed_in": "r²SCAN+U (U = 5 eV on Sm)", "starting_structure": "a measured one from the Crystallography Open Database"}, "values": {"longitudinal_sound_speed_of_a_polycrystal_in_km/s": 3.29, "shear_sound_speed_of_a_polycrystal_in_km/s": 1.95, "Debye_mean_of_the_sound_speeds_in_km/s": 2.12, "highest_sound_speed_in_any_direction_in_km/s": 3.78, "lowest_sound_speed_in_any_direction_in_km/s": 1.63, "acoustic_impedance_of_a_polycrystal_in_MRayl": 20.6, "Debye_temperature_from_the_elastic_constants_in_K": 190, "least_lattice_thermal_conductivity_at_300_K_by_Cahill's_model_in_W/(m_K)": 0.35, "lattice_thermal_conductivity_at_300_K_by_Slack's_formula_in_W/(m_K)": 11.0}, "notes_on_the_results": {"notes": ["Sound, from the elastic constants by the DFT code's r²SCAN+U: in a polycrystal 3.29 km/s lengthwise and 1.95 in shear, from a bulk modulus of 36.0 GPa, a shear modulus of 24.0 GPa and a density of 6.28 g/cm³. Its acoustic impedance is 20.6 MRayl.", "The three waves' speeds in km/s are 3.78, 1.63 and 1.63 along a. Over all directions they range from 1.63 to 3.78.", "Debye temperature: 190 K, from a mean speed of 2.12 km/s, which is over the single crystal's directions and weights the slowest waves most.", "Cahill's model gives 0.35 W/(m K) at 300 K for the conductivity that its lattice would have as a glass, which is roughly the least that it could have.", "Slack's formula gives 11 W/(m K) at 300 K, for 2 atoms in the primitive cell and a Grüneisen parameter of 1.40, which is only guessed from Poisson's ratio, 0.23. No scattering of phonons was calculated."]}, "run_times": {"this_calculation": ["r²SCAN+U relaxation in a fixed cell for the elastic constants, 5 runs (4 atoms, 108 k-points, spin-polarised, 1 step): 11 to 18 s each on 4 vCPUs (AMD EPYC), summing to 77 s."]}}